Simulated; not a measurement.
{"material": "amorphous Al₂O₃ on GaN", "family": "amorphous insulators on GaN and silicon carbide", "design": {"channel": "GaN", "host": "Al", "guest": "Al", "share": 0.1, "nitrogen": 0}, "what": "one cell of amorphous Al₂O₃", "formula": "Al50O75", "method": "Quenched from the melt with the learned potential PET-MAD, which also gave the vibrations, and relaxed with its cell in r²SCAN (our DFT code). The gap with vibrations is from one snapshot, so its difference from the gap at rest is noisy. A gap is at Γ. It passes over one filled level for every 20 anions, and up to as many empty ones that are spread over fewer than ten atoms. Our DFT code is version 0.2.0, and VASP is version 6.6.1, in our patched build r10. PET-MAD gives forces in two ways, as the gradient of its energy and by a quicker direct prediction, which needn't agree with it. This cell was quenched with the gradient, and the glasses in the method's own check against measurements with the direct forces. The optical permittivity is from r²SCAN in VASP.", "check_against_measurements": {"summary": "Barriers for holes were compared with 18 photoemission values from three groups, mostly of simple oxides on GaN. A change of insulator within one group's values was 0.63 eV off, against 1.03 eV for predicting no change, but among the metal oxides alone it was hardly better than predicting no change. Barriers for electrons failed the same check (1.6 eV off, no better than no change), and oxynitrides, the interface's own dipole and the other properties are unchecked.", "properties": {"barrier for holes": {"bar": "missed, with an error in a change of 0.63 eV, where 0.5 was allowed and predicting no change gives 1.03", "least_change_taken_as_resolved": "0.65 eV"}}, "failed": {"barrier for electrons": "an error in a change of 1.63 eV, against a bar of 0.50 and 1.60 for predicting no change"}}, "known_limit": "Against 12 measured cases on GaN and SiC, ten of this method's conduction edges were within about 0.8 eV, as often high as low. MgO's was about 3 eV too low, and that of an oxide of Al and Ti 1.5 eV too high. So a change in the barrier for electrons between insulators was no better than predicting none.", "caveats": ["By our own rule, a cell is partly crystallised if its cations' strongest Bragg peak is over half a perfect crystal's. Glassy ones have 0.15 to 0.4 of it, and some lie between.", "The hybrid's gaps of these glasses can miss those of real films by about 2 eV either way. Silica's is 9.9 eV against a measured 8.9 (Afanas'ev and Stesmans, 2000), and MgO's barriers on GaN are 2.3 eV for holes and 0.1 for electrons, against a measured 1.2 and 2.8 (Supardan and colleagues, 2019)."], "quench_ps": 13.8, "partly_crystallised": false, "density_g_cm3": 3.024, "optical_permittivity_zz": 2.74, "gap_ev": {"r2scan": 4.195, "hse06": 5.301, "dielectric_dependent_pbe0": 7.216, "dielectric_dependent_pbe0_with_vibrations": 7.001}, "cations": {"Al": {"anions_around": 4.56, "median_bond_angstrom": 1.81}}, "largest_force_left_ev_angstrom": 0.033, "structure_from_learned_potential": {"lattice_angstrom": [[11.206, 0.0, 0.0], [0.0, 11.206, 0.0], [0.0, 0.0, 11.206]], "sites_fractional": [["Al", 0.591, 0.6176, 0.1439], ["O", 0.515, 0.4753, 0.6215], ["O", 0.8713, 0.4776, 0.9367], ["O", 0.1458, 0.2258, 0.7842], ["Al", 0.9386, 0.0172, 0.0048], ["O", 0.2589, 0.8677, 0.6421], ["O", 0.1184, 0.6734, 0.5892], ["Al", 0.411, 0.4681, 0.9326], ["O", 0.439, 0.2365, 0.1559], ["Al", 0.871, 0.683, 0.3155], ["Al", 0.5923, 0.709, 0.9014], ["O", 0.0211, 0.6818, 0.376], ["O", 0.4987, 0.7631, 0.6103], ["Al", 0.3877, 0.2513, 0.32], ["O", 0.3157, 0.5955, 0.7271], ["Al", 0.5662, 0.7891, 0.3444], ["O", 0.7219, 0.2768, 0.8169], ["O", 0.8994, 0.1012, 0.1458], ["O", 0.3869, 0.9666, 0.0173], ["O", 0.6621, 0.7388, 0.2274], ["O", 0.507, 0.6476, 0.3741], ["Al", 0.5499, 0.3566, 0.1674], ["O", 0.6483, 0.8619, 0.4554], ["Al", 0.2338, 0.9821, 0.0582], ["O", 0.6815, 0.7976, 0.8016], ["Al", 0.1283, 0.3428, 0.4181], ["O", 0.2938, 0.1144, 0.314], ["O", 0.6895, 0.2579, 0.2786], ["Al", 0.6889, 0.1624, 0.913], ["O", 0.7212, 0.3774, 0.4615], ["Al", 0.4976, 0.1092, 0.5683], ["Al", 0.929, 0.9234, 0.6703], ["O", 0.8012, 0.0422, 0.923], ["Al", 0.1345, 0.8587, 0.275], ["Al", 0.448, 0.9881, 0.8535], ["O", 0.2913, 0.3575, 0.6973], ["Al", 0.9984, 0.0689, 0.508], ["Al", 0.1214, 0.3712, 0.7131], ["O", 0.0567, 0.3493, 0.0004], ["O", 0.4982, 0.3687, 0.8469], ["Al", 0.0375, 0.5606, 0.5007], ["Al", 0.3648, 0.4944, 0.359], ["Al", 0.1399, 0.232, 0.9449], ["O", 0.5942, 0.0403, 0.8787], ["O", 0.9478, 0.0848, 0.6587], ["Al", 0.5145, 0.6171, 0.5333], ["O", 0.8729, 0.8681, 0.0543], ["Al", 0.1383, 0.1339, 0.3031], ["O", 0.1014, 0.5061, 0.8047], ["Al", 0.6389, 0.2463, 0.4318], ["O", 0.2802, 0.3535, 0.3788], ["O", 0.4858, 0.2091, 0.4351], ["O", 0.7226, 0.004, 0.2236], ["O", 0.9119, 0.553, 0.5844], ["Al", 0.9639, 0.7394, 0.0876], ["O", 0.0964, 0.9254, 0.0023], ["Al", 0.8296, 0.3957, 0.8008], ["O", 0.782, 0.9024, 0.6218], ["Al", 0.7978, 0.5173, 0.0743], ["O", 0.2949, 0.5846, 0.971], ["O", 0.4662, 0.4811, 0.0882], ["O", 0.6282, 0.8636, 0.0343], ["Al", 0.1652, 0.6326, 0.7323], ["O", 0.4763, 0.8954, 0.2614], ["Al", 0.6984, 0.9243, 0.899], ["O", 0.0085, 0.1313, 0.9223], ["Al", 0.7431, 0.8575, 0.1573], ["Al", 0.3551, 0.6896, 0.8515], ["O", 0.3516, 0.5576, 0.4994], ["O", 0.8684, 0.396, 0.1814], ["O", 0.4901, 0.5986, 0.8698], ["O", 0.093, 0.7447, 0.1787], ["O", 0.4526, 0.8179, 0.8686], ["O", 0.0931, 0.1798, 0.454], ["O", 0.2173, 0.139, 0.0529], ["O", 0.0541, 0.9973, 0.2909], ["O", 0.2746, 0.5775, 0.2512], ["O", 0.2028, 0.7507, 0.8332], ["O", 0.0918, 0.2714, 0.2514], ["O", 0.4213, 0.9844, 0.4788], ["O", 0.8686, 0.6381, 0.1578], ["Al", 0.3592, 0.4795, 0.6329], ["Al", 0.7645, 0.4203, 0.3062], ["O", 0.6792, 0.6237, 0.0106], ["Al", 0.5967, 0.3686, 0.7193], ["Al", 0.9934, 0.1779, 0.7742], ["Al", 0.3467, 0.9601, 0.3386], ["O", 0.8647, 0.0498, 0.422], ["O", 0.466, 0.0013, 0.6926], ["O", 0.6678, 0.4766, 0.1808], ["Al", 0.6624, 0.7878, 0.626], ["Al", 0.1087, 0.5959, 0.2571], ["O", 0.0287, 0.9141, 0.5442], ["O", 0.2561, 0.9209, 0.1975], ["O", 0.6575, 0.1142, 0.5236], ["O", 0.48, 0.3982, 0.3052], ["O", 0.0731, 0.5202, 0.1218], ["O", 0.5046, 0.2354, 0.6716], ["O", 0.7977, 0.5604, 0.3752], ["O", 0.3838, 0.1366, 0.8765], ["O", 0.4567, 0.7083, 0.1133], ["Al", 0.3615, 0.2028, 0.0231], ["Al", 0.3891, 0.2663, 0.7843], ["O", 0.3051, 0.3322, 0.9496], ["O", 0.9689, 0.8743, 0.8048], ["Al", 0.0387, 0.5119, 0.9559], ["O", 0.7301, 0.4543, 0.6956], ["Al", 0.744, 0.1533, 0.1689], ["O", 0.9564, 0.326, 0.7422], ["Al", 0.0224, 0.372, 0.155], ["Al", 0.769, 0.5172, 0.5477], ["Al", 0.0761, 0.8117, 0.8916], ["Al", 0.1577, 0.8198, 0.5406], ["O", 0.6742, 0.6441, 0.5643], ["O", 0.2269, 0.8521, 0.401], ["O", 0.0668, 0.4758, 0.3578], ["O", 0.1121, 0.4164, 0.5615], ["O", 0.8635, 0.8386, 0.2792], ["Al", 0.403, 0.8885, 0.6048], ["O", 0.6638, 0.2241, 0.0552], ["Al", 0.3477, 0.5942, 0.115], ["O", 0.0138, 0.679, 0.9539], ["Al", 0.8907, 0.9961, 0.2737], ["Al", 0.7361, 0.9849, 0.4915], ["Al", 0.4765, 0.8668, 0.1033]]}, "structure_after_r2scan": {"lattice_angstrom": [[11.424, -0.085, -0.065], [-0.085, 10.816, -0.086], [-0.065, -0.086, 11.328]], "sites_fractional": [["Al", 0.5876, 0.614, 0.1342], ["O", 0.5135, 0.4757, 0.6294], ["O", 0.8708, 0.4736, 0.937], ["O", 0.141, 0.2228, 0.7828], ["Al", 0.9334, 0.0217, 0.0096], ["O", 0.2687, 0.8777, 0.6507], ["O", 0.1206, 0.6804, 0.5952], ["Al", 0.4108, 0.4583, 0.9351], ["O", 0.4393, 0.2272, 0.1526], ["Al", 0.8826, 0.6859, 0.3106], ["Al", 0.5897, 0.7079, 0.9006], ["O", 0.0305, 0.7021, 0.3729], ["O", 0.4998, 0.7576, 0.6085], ["Al", 0.3883, 0.2519, 0.3154], ["O", 0.3132, 0.6005, 0.7265], ["Al", 0.5654, 0.7883, 0.342], ["O", 0.7181, 0.2805, 0.8162], ["O", 0.9012, 0.112, 0.1481], ["O", 0.3835, 0.9852, 0.0436], ["O", 0.6546, 0.7385, 0.2235], ["O", 0.503, 0.6424, 0.3732], ["Al", 0.5522, 0.3487, 0.1635], ["O", 0.6448, 0.8649, 0.4551], ["Al", 0.2258, 0.9718, 0.0732], ["O", 0.6735, 0.8021, 0.8017], ["Al", 0.1363, 0.3485, 0.4189], ["O", 0.2911, 0.1138, 0.3136], ["O", 0.6873, 0.26, 0.2781], ["Al", 0.6834, 0.1722, 0.9176], ["O", 0.719, 0.3844, 0.457], ["Al", 0.5016, 0.1087, 0.5605], ["Al", 0.9288, 0.9208, 0.6679], ["O", 0.7948, 0.0516, 0.9319], ["Al", 0.1236, 0.8456, 0.2935], ["Al", 0.4546, 0.985, 0.8318], ["O", 0.2921, 0.355, 0.7009], ["Al", 0.9977, 0.0755, 0.5112], ["Al", 0.1231, 0.3698, 0.713], ["O", 0.0588, 0.3424, 0.9965], ["O", 0.5003, 0.3599, 0.8502], ["Al", 0.0417, 0.5667, 0.5044], ["Al", 0.3745, 0.5041, 0.3568], ["Al", 0.1495, 0.2277, 0.9423], ["O", 0.5886, 0.0465, 0.885], ["O", 0.9425, 0.0878, 0.6583], ["Al", 0.5174, 0.6109, 0.5325], ["O", 0.869, 0.87, 0.0551], ["Al", 0.1387, 0.1327, 0.3064], ["O", 0.1032, 0.5059, 0.8071], ["Al", 0.636, 0.2499, 0.4269], ["O", 0.2837, 0.3578, 0.3747], ["O", 0.4868, 0.21, 0.4301], ["O", 0.726, 0.0097, 0.2199], ["O", 0.9147, 0.5584, 0.5801], ["Al", 0.9664, 0.7432, 0.0844], ["O", 0.0885, 0.9182, 0.0118], ["Al", 0.8288, 0.3982, 0.7965], ["O", 0.7837, 0.9007, 0.6182], ["Al", 0.7958, 0.5158, 0.0712], ["O", 0.2953, 0.5766, 0.9713], ["O", 0.47, 0.4809, 0.087], ["O", 0.6269, 0.8665, 0.0354], ["Al", 0.1663, 0.635, 0.7355], ["O", 0.4737, 0.8964, 0.2645], ["Al", 0.6935, 0.9295, 0.904], ["O", 0.0103, 0.1229, 0.9202], ["Al", 0.7427, 0.8555, 0.1572], ["Al", 0.3523, 0.6891, 0.8564], ["O", 0.3573, 0.5556, 0.5019], ["O", 0.8654, 0.3872, 0.1777], ["O", 0.4843, 0.5965, 0.8711], ["O", 0.0906, 0.7411, 0.1768], ["O", 0.4471, 0.8244, 0.8746], ["O", 0.0971, 0.1827, 0.4559], ["O", 0.2128, 0.1321, 0.0535], ["O", 0.0501, 0.9948, 0.2937], ["O", 0.278, 0.5802, 0.2478], ["O", 0.2033, 0.7544, 0.8407], ["O", 0.0896, 0.2723, 0.254], ["O", 0.4181, 0.9838, 0.4768], ["O", 0.8679, 0.6411, 0.1534], ["Al", 0.3598, 0.4798, 0.6352], ["Al", 0.7639, 0.4228, 0.3017], ["O", 0.677, 0.6208, 0.005], ["Al", 0.596, 0.3677, 0.7216], ["Al", 0.9906, 0.1773, 0.7784], ["Al", 0.342, 0.9558, 0.3383], ["O", 0.8664, 0.055, 0.4239], ["O", 0.4914, 0.9914, 0.6808], ["O", 0.6695, 0.4769, 0.1774], ["Al", 0.6588, 0.7912, 0.6231], ["Al", 0.1154, 0.5932, 0.2521], ["O", 0.0325, 0.9186, 0.5484], ["O", 0.2464, 0.9067, 0.2091], ["O", 0.6591, 0.1199, 0.5203], ["O", 0.4809, 0.3987, 0.2985], ["O", 0.0678, 0.5131, 0.1238], ["O", 0.5005, 0.232, 0.67], ["O", 0.809, 0.5638, 0.371], ["O", 0.3714, 0.1173, 0.8619], ["O", 0.4567, 0.7119, 0.1071], ["Al", 0.3644, 0.1683, 0.0222], ["Al", 0.3879, 0.2587, 0.7838], ["O", 0.3105, 0.3142, 0.9478], ["O", 0.9718, 0.8682, 0.7985], ["Al", 0.0371, 0.5072, 0.9558], ["O", 0.731, 0.4555, 0.6911], ["Al", 0.748, 0.1626, 0.1668], ["O", 0.9542, 0.3282, 0.7424], ["Al", 0.0165, 0.3592, 0.1486], ["Al", 0.7731, 0.5197, 0.5454], ["Al", 0.0743, 0.8121, 0.8917], ["Al", 0.1632, 0.8313, 0.552], ["O", 0.6744, 0.6435, 0.5582], ["O", 0.2263, 0.8545, 0.4123], ["O", 0.0753, 0.4869, 0.365], ["O", 0.1163, 0.4201, 0.5646], ["O", 0.8579, 0.8418, 0.2795], ["Al", 0.4067, 0.884, 0.5981], ["O", 0.6612, 0.2367, 0.0589], ["Al", 0.3489, 0.5943, 0.1133], ["O", 0.0129, 0.676, 0.9534], ["Al", 0.8905, 0.0029, 0.2746], ["Al", 0.7388, 0.9883, 0.491], ["Al", 0.4793, 0.8762, 0.1068]]}, "run_times": ["r²SCAN and HSE06 on the channel's crystal in our DFT code (4 atoms): 11 s on 16 vCPUs (Intel Xeon).", "melt and quench of the insulator on the channel with PET-MAD, 10 runs (307 atoms): 891 to 2,521 s each on 16 vCPUs (AMD EPYC, Intel Xeon).", "r²SCAN relaxation of the stack in our DFT code, 10 runs (397 atoms): 236 to 641 s each on 16 vCPUs (AMD EPYC, Intel Xeon).", "melt, quench and vibrations of the glass with PET-MAD, on its energy's gradient, 6 runs (125 atoms): 4,815 to 4,886 s each on 4 vCPUs (AMD EPYC).", "r²SCAN relaxation of the glass in our DFT code, 6 runs (125 atoms): 53 to 286 s each on 16 vCPUs (AMD EPYC).", "levels of the glass in our DFT code, once with HSE06 and twice with dielectric-dependent PBE0, 6 runs (125 atoms): 140 to 307 s each on 16 vCPUs (AMD EPYC, Intel Xeon)."]}